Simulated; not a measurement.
{"formula": "Y6ZnIn", "space_group": "I4/mmm", "property": "Bader charges", "method": {"name": "r²SCAN, with Bader's analysis of the density", "program": "our DFT code", "known_error": "In our tests on over 100 crystals, our DFT code's and VASP's mean charges of an element differed by 0.01 e in the median, and by about 0.3 e at most, in perchlorates, where our DFT code's match a calculation with all the electrons."}, "notes": ["A Bader charge is not an oxidation state: in a salt it's usually smaller, and in an alloy it also counts how the atoms share the space.", "Our own script averages the atoms' charges, and gives any maximum of the density on a bond between two like atoms of a non-metal or metalloid to those atoms.", "Electrons between the atoms, as in an electride, count as an atom's unless the density has a maximum there."], "caution": "Some of these results are doubtful; see the notes after them.", "structure": {"cell": {"a": 5.311, "c": 16.48}, "sites": [["Y", "4e", 0, 0, 0.2514], ["Y", "8g", 0, 0.5, 0.1083], ["Zn", "2a", 0, 0, 0], ["In", "2b", 0, 0, 0.5]], "relaxed_in": "r²SCAN", "starting_structure": "a calculated one from the Alexandria database"}, "values": {"mean_charges_e": {"Y": null, "Zn": -1.44, "In": -1.98}, "mean_basin_volumes_Å3": {"Y": 25.9, "Zn": 31.1, "In": 38.8}, "electrons_outside_the_atoms_per_formula_unit": null}, "ground_state": {"method": "r²SCAN", "program": "our DFT code", "energy_above_hull_meV_per_atom": 54, "magnetic_order": "antiferromagnetic"}, "notes_on_the_results": {"notes": ["The density has maxima away from the nuclei, whose 0.71 electrons per formula unit belong to no atom.", "Some are so faint that a small change of the density could remove them. Y has +0.69 e with them and about +0.57 without, so its charge is not settled.", "The basins leave out 3% of the cell, where the density is under 0.001 electrons per bohr³ or belongs to no atom.", "The remaining notes are on the crystal's structure and ground state.", "DFT often gives a metal weak moments that the real one lacks, so this one's may not be real."]}, "run_times": {"this_property": ["Our DFT code, r²SCAN single point with Bader charges, 2 runs (16 atoms, 196 k-points, spin-polarised): 61 to 72 s each on 16 vCPUs (AMD EPYC)."]}}